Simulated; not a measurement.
{"formula": "Hf2FeZn", "space_group": "P4/mmm", "property": "orbital make-up of the electronic states", "method": {"name": "r²SCAN, with Löwdin's projections of the states", "program": "our DFT code", "known_error": "In our tests on 61 crystals, our DFT code and VASP agreed within 0.05 eV on a centre and 1 point on a share nine times in ten, but another choice of orbitals often changes a share by 10 to 60% of itself, and typically moves a centre by 0.1 eV, or by 0.3 for an early metal's d and 0.7 for a metal's p."}, "notes": ["Our DFT code projects the states on free atoms' orbitals, made orthogonal by Löwdin's method, and our own script averages over energy, so counts and shares are approximate.", "A shell's centre is the mean energy of the middle 80% of its filled states, over all its element's atoms, and its marks are the means around their 10% and 90% points. Its count includes its share of the bonds, so a formally empty shell has one too.", "In our tests against measurement (in arXiv:1505.05245 and arXiv:2007.11150), r²SCAN put the d states of Zn and Cd 1.6 to 3.2 eV too high.", "Energies are from the Fermi level, and states are counted down to −12 eV, or −17 for Hf 5d and Zn 3d. A shell may have gaps between its marks, so its centre is a mean and needn't be a level. Weight in a distant band can pull a mark far out, and the centre too.", "Densities of states are of both spins, and are converged to about 5%, except beside narrow peaks and in dips. Those at the Fermi level are averaged over about 0.1 eV, so beside a steep edge they take in its tail.", "The rest of the states lies in shells that aren't named, such as most elements' outer s, or in no orbital, as between the atoms. Most metals' empty p shells aren't projected on, so their neighbours' counts and shares take in part of that weight.", "These states are calculated without spin–orbit coupling, which would split Hf 5d.", "The remaining notes are on the crystal's structure and ground state.", "r²SCAN puts the magnetic metals Cr, Fe and Co too low in energy beside many of their compounds, so one that has been made can seem unstable, most of all where that element is among its competing phases.", "r²SCAN can give a metal moments that are too large, or that the real one lacks, and can choose the wrong order."], "structure": {"cell": {"a": 4.534, "c": 3.286}, "sites": [["Hf", "2e", 0, 0.5, 0.5], ["Fe", "1a", 0, 0, 0], ["Zn", "1c", 0.5, 0.5, 0]], "relaxed_in": "r²SCAN", "starting_structure": "a calculated one from the Alexandria database"}, "values": {"filled_shells": {"Hf 5d": {"electrons_per_atom": 3.3, "centre_eV": -2.05, "lower_mark_eV": -4.8, "upper_mark_eV": -0.5}, "Fe 3d": {"electrons_per_atom": 6.9, "centre_eV": -1.65, "lower_mark_eV": -2.9, "upper_mark_eV": -0.5}, "Zn 3d": {"electrons_per_atom": 9.9, "centre_eV": -7.43, "lower_mark_eV": -7.6, "upper_mark_eV": -7.3}}, "states_at_the_fermi_level_per_eV_per_atom": 0.5, "mean_states_per_eV_per_atom_in_ranges_from_the_fermi_level": {"−1.5 to 0 eV": 1.06, "−0.3 to 0 eV": 0.68, "0 to 0.3 eV": 0.38, "0 to 1.5 eV": 0.55}, "shares_at_the_fermi_level_percent": {"Hf 5d": 48, "Fe 3d": 27, "Zn 3d": 1, "the rest": 24}, "states_at_the_fermi_level_per_eV_per_atom_of_its_element": {"Hf 5d": 0.48, "Fe 3d": 0.54, "Zn 3d": 0.015}}, "ground_state": {"method": "r²SCAN", "program": "our DFT code", "energy_above_hull_meV_per_atom": 69, "magnetic_order": "ferrimagnetic"}, "notes_on_the_results": {"notes": ["Within 1.5 eV of the Fermi level the density of states, per eV and atom and averaged over about 0.1 eV, is highest (1.49) at −0.75 eV. It stays above half of that from −2.33 to −0.23 eV, which reaches beyond those 1.5 eV. Within 1.5 eV of the Fermi level it is lowest (0.34) at +0.25 eV."]}, "run_times": {"this_property": ["Our DFT code, r²SCAN single point with density of states (4 atoms, 704 k-points, 4,500-point k-mesh for the density of states, spin-polarised): 1.7 min on 4 vCPUs (Intel Xeon)."]}}